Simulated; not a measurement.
{"formula": "LiSrPdAs2", "space_group": "I-4m2", "property": "plasma frequency and Fermi velocity", "method": {"name": "r²SCAN", "program": "The DFT code and BoltzTraP2 26.3.1", "known_error": "In our tests on 28 metals, its plasma frequencies missed the measured ones by 13% in the median and were mostly too high, most of all in the magnets Fe and FeSn, at 1.7 and 2.6 times the measured."}, "notes": ["BoltzTraP2 interpolated the bands from 180 irreducible k-points. The sums over the Fermi surface are at 300 K, without spin–orbit coupling. The plasma frequency is Drude's, unscreened. All electrons are taken to have one mean free path λ, which isn't calculated. Correlations that make electrons heavier are left out."], "values": {"plasma_frequency_eV": 4.03, "rms_fermi_velocity_1e5_m_per_s": 6.84, "resistivity_times_mean_free_path_1e-16_ohm_m2": 21.0, "lowest_plasma_frequency_eV": 3.96, "highest_plasma_frequency_eV": 4.06, "resistivity_times_mean_free_path_along_best_axis_1e-16_ohm_m2": 20.7, "resistivity_times_mean_free_path_along_worst_axis_1e-16_ohm_m2": 21.2}, "structure": {"cell": {"a": 4.302, "c": 10.626}, "sites": [["Li", "2a", 0, 0, 0], ["Sr", "2c", 0, 0.5, 0.25], ["Pd", "2b", 0, 0, 0.5], ["As", "4f", 0, 0.5, 0.6315]], "relaxed_in": "r²SCAN", "starting_structure": "a calculated one from the Open Quantum Materials Database"}, "ground_state": {"method": "r²SCAN", "program": "dft", "energy_above_hull_meV_per_atom": 0, "magnetic_order": "none"}, "notes_on_the_results": {"notes": ["The plasma frequency is 4.06 eV in the ab plane and 3.96 along c, with a root mean square of 4.03. On their own k-mesh, these sums have 0.26 states per eV and atom at the Fermi level.", "The resistivity times λ is 21.2 × 10⁻¹⁶ Ω m² in the ab plane and 20.7 along c, with a harmonic mean of 21.0."]}, "run_times": {"this_property": ["r²SCAN single point with band energies, 3 runs (5 atoms, 512 k-points): from 8 s (bands at 89 k-points) to 17 s (bands at 320 k-points) on 4 vCPUs (AMD EPYC), summing to 36 s.", "BoltzTraP2, band interpolation and Boltzmann transport, 2 runs (5 atoms, 2 bands): 3 s (89 irreducible k-points) and 3 s (180 irreducible k-points) on 4 vCPUs (AMD EPYC).", "Together these used 2.8 vCPU-minutes."]}}